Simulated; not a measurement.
{"formula": "MgVB4", "space_group": "Immm", "property": "plasma frequency and Fermi velocity", "method": {"name": "r²SCAN", "program": "The DFT code and BoltzTraP2 26.3.1", "known_error": "In our tests on 28 metals, its plasma frequencies missed the measured ones by 13% in the median and were mostly too high, most of all in the magnets Fe and FeSn, at 1.7 and 2.6 times the measured."}, "notes": ["BoltzTraP2 interpolated the bands from 432 irreducible k-points. The sums over the Fermi surface are at 300 K, without spin–orbit coupling. The plasma frequency is Drude's, unscreened. All electrons are taken to have one mean free path λ, which isn't calculated. Correlations that make electrons heavier are left out.", "These are the figures of the magnetic order that is given, and can change much with that order.", "The remaining notes are on the crystal's structure and ground state.", "r²SCAN can give a metal moments that are too large, or that the real one lacks, and can choose the wrong order."], "values": {"plasma_frequency_eV": 2.39, "rms_fermi_velocity_1e5_m_per_s": 4.84, "resistivity_times_mean_free_path_1e-16_ohm_m2": 42.6, "lowest_plasma_frequency_eV": 2.23, "highest_plasma_frequency_eV": 2.53, "resistivity_times_mean_free_path_along_best_axis_1e-16_ohm_m2": 37.9, "resistivity_times_mean_free_path_along_worst_axis_1e-16_ohm_m2": 47.7}, "structure": {"cell": {"a": 2.999, "b": 5.233, "c": 6.58}, "sites": [["Mg", "2a", 0, 0, 0], ["V", "2c", 0.5, 0.5, 0], ["B", "8l", 0, 0.3358, 0.2477]], "relaxed_in": "r²SCAN", "starting_structure": "a calculated one from the Open Quantum Materials Database"}, "ground_state": {"method": "r²SCAN", "program": "dft", "energy_above_hull_meV_per_atom": 41, "magnetic_order": "antiferromagnetic"}, "notes_on_the_results": {"notes": ["The plasma frequency is 2.53 eV along b, 2.42 along c and 2.23 along a, with a root mean square of 2.39. On their own k-mesh, these sums have 0.080 states per eV and atom at the Fermi level.", "The resistivity times λ is 37.9 × 10⁻¹⁶ Ω m² along b, 43.3 along c and 47.7 along a, with a harmonic mean of 42.6.", "The remaining notes are on the crystal's structure and ground state.", "Another structure of this formula, one from OQMD in space group P6/mmm, lies 26 meV per atom below the crystal."]}, "run_times": {"this_property": ["r²SCAN single point with band energies, 5 runs (24 atoms, 576 k-points, spin-polarised): from 27 s (bands at 75 k-points) to 43 s (bands at 432 k-points) on 16 vCPUs, summing to 2.9 min.", "BoltzTraP2, band interpolation and Boltzmann transport, 3 runs (24 atoms, 12 bands): from 3 s (432 irreducible k-points) to 4 s (180 irreducible k-points) on 4 vCPUs (AMD EPYC), summing to 11 s.", "Together these used 47 vCPU-minutes."]}}